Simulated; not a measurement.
{"material": "amorphous SiO₂/largely crystalline HfO₂ with an oxide layer of 50% Nd and 50% W", "family": "dipole layers between amorphous silica and largely crystalline hafnia", "design": {"dopant": "W", "codopant": "Nd", "share": 50}, "added_cations_1e14_per_cm2": {"Nd": 3.63, "W": 3.63}, "method": "Learned potentials made this structure. NEP89 quenched the two films, and PET-MAD relaxed them, and then, with every mass set to 25 u, melted the middle of the stack at 5000 K, held it at 3200 K for 4.5 ps, cooled it to 1400 K in 9 ps and then to 100 K, and relaxed it. r²SCAN in our DFT code at 500 eV (PAW, Γ point, dipole correction) then relaxed it for up to 12 steps, towards 0.12 eV/Å. Atoms tagged 0 stayed where the potentials put them, and those tagged 2 moved as one body. The undoped stacks' and crystalline oxides' values were calculated beforehand in our DFT code, with the same PAW files. A threshold shift is the vacuum step of a blank, which is the same stack with a layer of HfO₂, less this stack's. The learned potential is poor for open 4f shells, so it melted La in place of Nd, and only the DFT relaxation tells the two apart. There Nd is trivalent, with its 4f electrons held in the core, so their levels are left out of the gap.", "check_against_measurements": "This method missed its check: for six elements, differences between mean shifts were 0.32 V off, where 0.25 was allowed and predicting no change gives 0.44. That supports a large change's direction, and not its size. The other quantities are unchecked. No measured shift was compared for Nd. No measured shift was compared for W.", "limits": "There is no silicon channel, gate metal or fixed charge, and the layer was put at the interface by hand. The potentials have no explicit long-range electrostatics. PET-MAD's energies favour large dipoles more than r²SCAN's do, so it probably exaggerates differences between layers. The slab's free faces can set its gap. The melt's height is fixed by an assumed volume for each oxide, which the added thickness mostly repeats.", "note": "This is one small glass. Its step scatters from glass to glass by 0.6 to 1.2 V, depending on the layer, so only the mean of many is a prediction. A state's shares are as our DFT code divides it among the atoms, and another division would give other shares.", "caution": "Some of these results are doubtful; see the notes after them.", "zero_of_the_shifts": "The blank only adds HfO₂ to HfO₂, which should shift nothing, yet its vacuum step lies 0.26 ± 0.05 V from that of the stack with no layer, for an unknown cause. So the zero of these shifts is unsure by about that much, and those from the blank were mostly more negative than the measured ones.", "threshold_shift_of_all_cells_V": {"mean": -0.322, "standard_error": 0.081, "cells": 128, "mean_from_the_stack_with_no_layer": -0.058}, "r2SCAN": {"vacuum_step_hafnia_less_silica_eV": -2.033, "slab_gap_eV": 3.831, "highest_filled_state_shares": {"O": 0.94, "Si": 0.01, "Hf": 0.02, "W": 0.0, "Nd": 0.03}, "lowest_empty_state_shares": {"O": 0.4, "Si": 0.0, "Hf": 0.45, "W": 0.13, "Nd": 0.01}, "threshold_shift_V": 0.127, "largest_force_left_eV_per_angstrom": 0.335, "dopants": {"Nd": {"effective_coordination_number": 5.45, "oxygen_bond_angstrom": 2.383, "share_of_its_oxygens_on_Si": 0.12, "share_of_its_oxygens_on_Hf": 0.67}, "W": {"effective_coordination_number": 3.86, "oxygen_bond_angstrom": 1.779, "share_of_its_oxygens_on_Si": 0.19, "share_of_its_oxygens_on_Hf": 0.19}}, "Si_O_Si_bridges": 45, "oxygens_on_one_Si": 6, "O_O_bonds": 0}, "structure_from_the_learned_potentials": {"cell_angstrom": [10.5, 10.5, 30.0], "elements": "O O O O O Si O Si O O O O Si O Si O Si O Si O O O O Si O Si Si Si O Si O O O Si O Si Si O Si Si O O Si O O Si O Si O O O O O O O Si Si O O O O Si O O O O O O Si O O Si O Hf O O O O Hf Hf O O Hf O O Hf O O Hf O Hf O O O O O Hf O Hf O O O O O O O Hf O O O Hf Hf Hf O O Hf O Hf Hf O O O Hf Hf Hf O O O O O O Hf Hf Hf O O Hf O O O O O O Hf O W Nd O O O O W O O O O Nd O Nd O Nd O O O O W O O O W", "tags": "00010111010101100110000000010110111000000010110111001100010111111011110112222121121122112121222212112222122121122112121222111122211211121111121211111111111111111111111111", "positions_angstrom": [[1.98, 3.914, 7.814], [7.871, 2.614, 7.932], [5.545, 5.747, 6.436], [4.885, 7.556, 9.94], [4.013, 0.08, 5.856], [0.752, 1.898, 11.662], [5.971, 3.445, 10.401], [0.546, 4.908, 11.45], [9.98, 6.447, 5.054], [7.772, 2.653, 12.272], [4.756, 4.007, 8.204], [4.284, 1.256, 13.15], [0.583, 4.335, 8.544], [6.698, 9.405, 10.053], [3.506, 9.229, 11.758], [0.914, 9.46, 8.794], [7.845, 2.907, 6.317], [0.096, 3.354, 11.476], [1.979, 0.078, 9.402], [8.814, 4.104, 5.796], [8.344, 1.584, 5.482], [6.611, 7.559, 8.113], [1.002, 4.284, 5.4], [5.262, 9.753, 6.472], [1.362, 9.98, 6.28], [8.335, 0.04, 6.004], [10.143, 5.045, 5.895], [8.49, 1.289, 11.798], [5.351, 8.254, 5.848], [5.403, 5.022, 13.033], [10.006, 1.108, 12.442], [2.798, 0.661, 8.108], [1.604, 5.418, 12.504], [6.664, 9.351, 11.668], [2.063, 2.177, 12.532], [9.176, 7.733, 5.693], [5.084, 4.227, 6.634], [10.095, 8.07, 6.989], [2.203, 3.553, 6.226], [0.196, 9.522, 7.345], [6.27, 3.27, 6.066], [4.989, 9.603, 8.059], [3.661, 2.428, 12.251], [9.394, 0.018, 7.259], [8.65, 1.407, 10.178], [4.519, 3.793, 9.797], [2.123, 1.965, 5.921], [4.089, 6.629, 10.991], [7.496, 0.109, 12.223], [3.667, 2.613, 10.573], [6.756, 10.362, 6.343], [8.835, 9.25, 5.075], [2.747, 9.513, 13.135], [5.111, 9.255, 12.096], [10.26, 2.956, 8.716], [2.582, 0.539, 6.508], [6.294, 7.138, 6.566], [3.123, 10.042, 10.426], [7.734, 7.048, 5.885], [4.717, 6.383, 12.478], [8.36, 4.047, 10.101], [7.268, 3.819, 11.271], [9.126, 7.827, 9.934], [2.924, 7.685, 11.45], [1.107, 1.121, 10.292], [10.331, 5.324, 7.497], [3.869, 5.212, 10.284], [0.923, 5.151, 9.885], [8.772, 2.723, 9.236], [4.375, 3.809, 12.763], [3.7, 4.014, 5.818], [5.772, 8.561, 9.042], [7.064, 2.679, 19.012], [1.753, 7.373, 23.418], [5.251, 0.69, 24.946], [0.003, 1.004, 23.119], [5.25, 3.497, 24.884], [8.564, 1.518, 17.322], [8.754, 2.123, 23.413], [3.28, 0.312, 14.743], [7.265, 5.437, 20.044], [1.751, 0.691, 24.941], [3.519, 3.167, 20.774], [5.314, 7.559, 21.323], [5.254, 8.75, 24.892], [5.254, 7.374, 23.422], [3.542, 7.153, 19.544], [6.088, 3.278, 16.489], [3.504, 10.039, 24.517], [1.675, 7.512, 21.302], [0.005, 10.041, 24.515], [10.085, 0.225, 20.256], [3.502, 1.005, 23.126], [8.753, 5.938, 24.943], [5.248, 5.937, 24.946], [7.007, 8.782, 22.941], [1.534, 0.851, 19.412], [0.003, 6.257, 23.124], [8.756, 1.445, 19.36], [4.907, 4.572, 20.358], [1.751, 5.937, 24.939], [3.502, 6.258, 23.123], [1.749, 3.498, 24.878], [7.002, 6.258, 23.13], [2.875, 9.675, 18.73], [3.496, 3.527, 22.928], [0.0, 4.786, 24.508], [5.042, 9.994, 20.427], [0.002, 8.778, 22.938], [2.103, 4.58, 20.322], [0.21, 3.692, 20.731], [3.499, 4.787, 24.51], [5.252, 2.123, 23.417], [8.74, 2.7, 21.107], [0.3, 8.047, 19.175], [7.004, 10.04, 24.522], [5.303, 2.278, 21.321], [1.752, 2.122, 23.41], [6.833, 8.993, 20.756], [1.756, 8.748, 24.887], [8.751, 3.499, 24.882], [10.498, 3.528, 22.925], [1.611, 6.376, 19.485], [5.415, 6.357, 19.562], [0.072, 8.942, 20.922], [0.127, 2.497, 19.153], [7.001, 3.532, 22.931], [7.003, 1.008, 23.132], [8.754, 8.75, 24.895], [7.46, 10.484, 19.594], [1.763, 6.76, 17.574], [7.001, 4.788, 24.514], [6.793, 3.643, 20.739], [3.466, 8.843, 20.708], [2.046, 9.156, 15.549], [8.758, 0.691, 24.943], [1.555, 8.778, 17.404], [1.682, 2.261, 21.299], [0.668, 0.162, 17.703], [3.451, 3.842, 16.323], [1.875, 10.078, 20.999], [3.511, 8.781, 22.936], [7.551, 7.296, 16.092], [8.754, 7.377, 23.423], [0.143, 8.462, 12.085], [4.527, 5.14, 16.062], [1.829, 7.31, 13.802], [5.212, 5.773, 17.623], [10.257, 5.427, 19.869], [3.276, 1.944, 19.199], [8.525, 4.658, 17.406], [8.93, 8.082, 15.35], [8.718, 8.042, 21.162], [8.718, 9.757, 14.784], [6.826, 5.017, 12.242], [7.551, 8.082, 12.242], [5.131, 0.756, 18.296], [3.506, 6.395, 15.356], [8.715, 6.727, 18.585], [5.729, 5.069, 14.606], [10.257, 1.014, 15.558], [6.71, 7.877, 19.097], [8.668, 2.963, 15.216], [9.784, 7.069, 14.148], [4.524, 0.263, 16.262], [9.25, 7.53, 11.597], [1.825, 1.459, 15.193], [10.028, 8.23, 16.752], [9.637, 5.744, 11.72], [7.829, 3.172, 16.753]]}, "structure_after_r2SCAN": {"cell_angstrom": [10.5, 10.5, 30.0], "elements": "O O O O O Si O Si O O O O Si O Si O Si O Si O O O O Si O Si Si Si O Si O O O Si O Si Si O Si Si O O Si O O Si O Si O O O O O O O Si Si O O O O Si O O O O O O Si O O Si O Hf O O O O Hf Hf O O Hf O O Hf O O Hf O Hf O O O O O Hf O Hf O O O O O O O Hf O O O Hf Hf Hf O O Hf O Hf Hf O O O Hf Hf Hf O O O O O O Hf Hf Hf O O Hf O O O O O O Hf O W Nd O O O O W O O O O Nd O Nd O Nd O O O O W O O O W", "tags": "00010111010101100110000000010110111000000010110111001100010111111011110112222121121122112121222212112222122121122112121222111122211211121111121211111111111111111111111111", "positions_angstrom": [[1.98, 3.914, 7.814], [7.871, 2.614, 7.932], [5.545, 5.747, 6.436], [4.684, 7.558, 9.787], [4.013, 0.08, 5.856], [0.747, 1.929, 11.653], [5.948, 3.908, 10.467], [0.513, 4.937, 11.475], [9.98, 6.447, 5.054], [7.68, 2.58, 12.2], [4.756, 4.007, 8.204], [4.206, 1.287, 13.245], [0.583, 4.335, 8.544], [6.616, 9.326, 10.082], [3.459, 9.232, 11.787], [0.914, 9.46, 8.794], [7.845, 2.907, 6.317], [0.068, 3.379, 11.52], [1.971, 0.082, 9.403], [8.814, 4.104, 5.796], [8.344, 1.584, 5.482], [6.611, 7.559, 8.113], [1.002, 4.284, 5.4], [5.262, 9.753, 6.472], [1.362, 9.98, 6.28], [8.335, 0.04, 6.004], [10.143, 5.045, 5.895], [8.473, 1.257, 11.744], [5.351, 8.254, 5.848], [5.443, 5.079, 13.003], [9.985, 1.133, 12.423], [2.798, 0.661, 8.108], [1.536, 5.502, 12.529], [6.595, 9.332, 11.689], [2.082, 2.253, 12.464], [9.176, 7.733, 5.693], [5.084, 4.227, 6.634], [10.095, 8.07, 6.989], [2.203, 3.553, 6.226], [0.196, 9.522, 7.345], [6.27, 3.27, 6.066], [4.989, 9.603, 8.059], [3.698, 2.463, 12.28], [9.394, 0.018, 7.259], [8.662, 1.372, 10.133], [4.489, 3.88, 9.801], [2.123, 1.965, 5.921], [3.99, 6.62, 10.897], [7.483, 0.078, 12.17], [3.831, 2.595, 10.602], [6.756, 10.362, 6.343], [8.835, 9.25, 5.075], [2.64, 9.559, 13.122], [5.05, 9.271, 12.136], [10.26, 2.956, 8.716], [2.582, 0.539, 6.508], [6.294, 7.138, 6.566], [3.092, 10.021, 10.436], [7.734, 7.048, 5.885], [4.908, 6.36, 12.194], [8.372, 4.018, 10.132], [7.297, 3.893, 11.336], [8.886, 7.684, 9.924], [2.901, 7.674, 11.531], [1.111, 1.148, 10.282], [10.331, 5.324, 7.497], [3.63, 5.216, 10.21], [0.86, 5.154, 9.897], [8.773, 2.718, 9.235], [4.417, 3.844, 12.799], [3.7, 4.014, 5.818], [5.714, 8.527, 9.023], [6.482, 2.87, 18.937], [1.192, 7.622, 23.326], [4.69, 0.939, 24.853], [-0.558, 1.252, 23.027], [4.689, 3.746, 24.791], [8.152, 1.858, 17.22], [8.193, 2.372, 23.32], [2.982, 0.42, 14.742], [6.72, 5.657, 19.996], [1.19, 0.939, 24.848], [2.964, 3.382, 20.677], [4.774, 7.802, 21.227], [4.693, 8.999, 24.799], [4.693, 7.623, 23.33], [3.007, 7.343, 19.485], [5.709, 3.448, 16.314], [2.943, 10.288, 24.425], [1.13, 7.748, 21.215], [-0.556, 10.29, 24.423], [9.539, 0.424, 20.095], [2.941, 1.253, 23.033], [8.192, 6.187, 24.85], [4.687, 6.185, 24.853], [6.446, 9.031, 22.848], [0.999, 1.043, 19.287], [-0.558, 6.505, 23.031], [8.213, 1.684, 19.257], [4.357, 4.785, 20.251], [1.19, 6.186, 24.846], [2.941, 6.506, 23.03], [1.188, 3.746, 24.786], [6.441, 6.507, 23.038], [2.227, 9.817, 18.668], [2.935, 3.776, 22.836], [-0.561, 5.035, 24.415], [4.485, 10.205, 20.294], [-0.559, 9.026, 22.845], [1.554, 4.777, 20.193], [-0.331, 3.902, 20.64], [2.938, 5.036, 24.417], [4.69, 2.372, 23.324], [8.194, 2.907, 21.012], [-0.269, 8.236, 19.105], [6.443, 10.289, 24.429], [4.745, 2.499, 21.235], [1.19, 2.371, 23.317], [6.286, 9.211, 20.641], [1.195, 8.997, 24.794], [8.19, 3.748, 24.789], [9.937, 3.777, 22.832], [1.081, 6.587, 19.403], [4.883, 6.567, 19.461], [-0.468, 9.173, 20.828], [-0.406, 2.726, 19.057], [6.44, 3.78, 22.838], [6.442, 1.257, 23.039], [8.193, 8.998, 24.802], [6.896, 10.722, 19.472], [1.237, 6.958, 17.5], [6.44, 5.037, 24.422], [6.236, 3.863, 20.648], [2.903, 9.061, 20.601], [1.555, 9.296, 15.459], [8.196, 0.94, 24.85], [0.955, 8.958, 17.28], [1.135, 2.485, 21.213], [0.123, 0.388, 17.544], [3.076, 4.103, 16.057], [1.318, 10.317, 20.925], [2.95, 9.03, 22.843], [6.969, 7.79, 15.427], [8.193, 7.625, 23.331], [0.069, 8.481, 11.866], [4.147, 5.418, 15.898], [1.514, 7.52, 13.682], [4.727, 5.987, 17.53], [9.716, 5.652, 19.832], [2.758, 2.126, 19.12], [7.981, 4.997, 17.341], [8.572, 8.377, 15.145], [8.167, 8.27, 21.059], [8.645, 10.119, 14.749], [6.997, 4.958, 12.514], [7.478, 8.085, 12.302], [4.705, 1.052, 18.329], [3.155, 6.684, 15.184], [8.22, 6.942, 18.627], [5.485, 5.373, 14.588], [9.942, 1.402, 15.488], [6.206, 8.079, 19.004], [8.374, 3.324, 15.098], [9.574, 7.374, 14.018], [4.102, 0.392, 16.334], [9.143, 7.502, 11.586], [1.548, 1.618, 15.083], [9.38, 8.26, 16.755], [9.581, 5.734, 11.76], [7.441, 3.476, 16.589]]}, "notes_on_the_results": {"known_limit": "Where our DFT code holds a lanthanide's 4f shell in the core, it uses pslibrary's PAW files with an added f projector. That projector was set by agreement with VASP, so a repeat in VASP isn't wholly independent. "}, "run_times": ["melt and quench of 2 cells with the learned potential PET-MAD, 64 runs (170 atoms): 2,180 to 5,684 s each on 4 vCPUs (AMD EPYC, Intel Xeon).", "r²SCAN relaxation in our DFT code, 128 runs (170 atoms): 143 to 1,262 s each on 16 vCPUs (AMD EPYC, Intel Xeon).", "HSE06 single point in our DFT code, 4 runs (170 atoms): 430 to 771 s each on 16 vCPUs (AMD EPYC, Intel Xeon)."]}